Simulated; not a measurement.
{"formula": "HfIr2Al3", "space_group": "Pmc2_1", "property": "electric field gradients and quadrupole couplings", "method": {"name": "r²SCAN", "program": "dft", "known_error": "These runs use's own PAW data, which differ from the ground state's."}, "notes": ["The gradients are for atoms at rest. Vzz is the tensor's principal value of largest size. A coupling is the size of eQVzz/h, for the isotope's tabulated quadrupole moment Q (Stone, IAEA, INDC(NDS)-0833, 2021). A site's number counts its element's sites in the structure's order.", "Spin–orbit coupling is left out, which can move the gradients at and beside Hf and Ir. In our tests it moved some heavy elements' by next to nothing, and Bi's in Bi₂Se₃ by over half."], "caution": "Some of these results are doubtful; see the notes after them.", "structure": {"cell": {"a": 3.046, "b": 8.446, "c": 7.307}, "sites": [["Hf", "2a", 0, 0.0984, 0], ["Ir", "2a", 0, 0.3831, 0.1997], ["Ir", "2b", 0.5, 0.1257, 0.6917], ["Al", "2a", 0, 0.3407, 0.5685], ["Al", "2b", 0.5, 0.1674, 0.3353], ["Al", "2b", 0.5, 0.4057, 0.8888]], "relaxed_in": "r²SCAN", "starting_structure": "a calculated one from the Alexandria database"}, "values": {"sites": {"Hf": {"Vzz_1e21_V_per_m2": 12.4, "asymmetry": 0.89, "isotope": "177Hf", "quadrupole_coupling_size_MHz": 1014, "highest_NQR_line_MHz": 199}, "Ir1": {"Vzz_1e21_V_per_m2": -24.6, "asymmetry": 0.77, "Vzz_axis": "towards a neighbouring Al", "isotope": "191Ir", "quadrupole_coupling_size_MHz": 486, "highest_NQR_line_MHz": 266}, "Ir2": {"Vzz_1e21_V_per_m2": 32.7, "asymmetry": 0.27, "Vzz_axis": "along a", "isotope": "191Ir", "quadrupole_coupling_size_MHz": 645, "highest_NQR_line_MHz": 326}, "Al1": {"Vzz_1e21_V_per_m2": -2.62, "asymmetry": 0.52, "isotope": "27Al", "quadrupole_coupling_size_MHz": 9.3, "highest_NQR_line_MHz": 2.66}, "Al2": {"Vzz_1e21_V_per_m2": 2.14, "asymmetry": 0.81, "isotope": "27Al", "quadrupole_coupling_size_MHz": 7.58, "highest_NQR_line_MHz": 2.07}, "Al3": {"Vzz_1e21_V_per_m2": -1.59, "asymmetry": 0.81, "isotope": "27Al", "quadrupole_coupling_size_MHz": 5.64, "highest_NQR_line_MHz": 1.54}}}, "ground_state": {"method": "r²SCAN", "program": "dft", "energy_above_hull_meV_per_atom": 109, "magnetic_order": "none"}, "notes_on_the_results": {"notes": ["By Löwdin's projections in the DFT code, Ir1's d orbitals hold 8.14 electrons, and dxy + dx²−y² − (dxz + dyz)/2 − dz² is −0.01, with z along the axis of Vzz; Ir2's d orbitals hold 8.02 electrons, and dxy + dx²−y² − (dxz + dyz)/2 − dz² is +0.08, with z along the axis of Vzz. These counts move charge from anions to cations, so they compare only between sites with like neighbours, and to about 0.03 electron. A positive imbalance makes Vzz more positive, but uneven p orbitals, which aren't counted, often outweigh it.", "The gradient at Ir1 and Ir2 is less sure than the known error says.", "At Hf, Al1, Al2 and Al3, a coarser mesh of k-points may change the gradient by up to a quarter, or by 0.04 × 10²¹ V/m² where it is small.", "Where the asymmetry is near 1, Vzz's sign and axis say little."]}, "run_times": {"this_property": ["r²SCAN single point with electric field gradients (12 atoms, 1,008 k-points): 50 s on 4 vCPUs (Intel Xeon).", "r²SCAN single point with electric field gradients on a coarser k-mesh as a check (12 atoms, 480 k-points): 98 s on 4 vCPUs (Intel Xeon).", "r²SCAN single point (12 atoms, 480 k-points): 39 s on 16 vCPUs (Intel Xeon).", "Together these used 20 vCPU-minutes."]}}